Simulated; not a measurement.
{"formula": "MnV2Br6", "space_group": "C2/m", "property": "Bader charges", "method": {"name": "r²SCAN+U+rVV10 (U = 1.7 eV on Mn and 1 eV on V), with Bader's analysis of the density", "program": "our DFT code", "known_error": "In our tests on over 100 crystals, our DFT code's and VASP's mean charges of an element differed by 0.01 e in the median, and by about 0.3 e at most, in perchlorates, where our DFT code's match a calculation with all the electrons."}, "notes": ["A Bader charge is not an oxidation state: in a salt it's usually smaller, and in an alloy it also counts how the atoms share the space.", "Our own script averages the atoms' charges, and gives any maximum of the density on a bond between two like atoms of a non-metal or metalloid to those atoms.", "The remaining notes are on the crystal's structure and ground state.", "In our tests on five chlorides and bromides, the gap in r²SCAN with a U was up to 1.5 eV too narrow.", "r²SCAN+U+rVV10 can choose the wrong magnetic order, or give one to a crystal that really has none."], "structure": {"cell": {"a": 14.03, "b": 3.826, "c": 9.072, "beta": 105.92}, "sites": [["Mn", "2a", 0, 0, 0], ["V", "4i", 0.3322, 0, 0.6649], ["Br", "4i", 0.0328, 0, 0.3064], ["Br", "4i", 0.3025, 0, 0.364], ["Br", "4i", 0.3614, 0, 0.9665]], "relaxed_in": "r²SCAN+U+rVV10 (U = 1.7 eV on Mn and 1 eV on V)", "starting_structure": "a calculated one from the Alexandria database"}, "values": {"mean_charges_e": {"Mn": 1.35, "V": 1.34, "Br": -0.67}, "mean_basin_volumes_Å3": {"Mn": 12.0, "V": 12.1, "Br": 33.0}}, "ground_state": {"method": "r²SCAN+U+rVV10", "program": "our DFT code", "energy_above_hull_meV_per_atom": 0, "magnetic_order": "antiferromagnetic"}, "run_times": {"this_property": ["Our DFT code, r²SCAN+U+rVV10 single point with Bader charges (18 atoms, 90 k-points, spin-polarised): 29 s on 16 vCPUs (Intel Xeon)."]}}